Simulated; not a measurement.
{"formula": "Cs2SrPuO4", "space_group": "P2/m", "property": "relaxed structure and formation energy", "method": {"name": "r²SCAN+U (U = 1 eV on Pu)", "program": "dft", "known_error": "On 18 oxides and halides of Np and Pu in our tests, each left out of the fit of its elements' energies, it missed measured formation enthalpies by 0.04 eV per atom on average, but, partly against estimated enthalpies, it put some halides 0.05 to 0.27 too low."}, "notes": ["A learned potential took the relaxation's first steps, and DFT finished it. No distortion of lower symmetry was looked for, except any that an order of spins or orbitals brings, so the crystal may be unstable against one.", "The values with spin–orbit coupling rest on a further run, with no atom moved and the spins started along c. All the others leave it out.", "The hull is built from a list of measured and predicted phases of these elements, in the same method. Most of those were relaxed by a learned potential and then loosely by DFT, which in a few left the potential's cell as it was.", "The energies of the metals with a U, and of O₂, F₂ and Cl₂, each have a shift that is fitted to measured formation enthalpies.", "The density takes Pu's mass number as 244.", "A label such as Cs1 counts that element's sites, in the structure's order.", "The formation energy is relative to bcc Cs, fcc Sr (ferromagnetic in r²SCAN, unlike the real metal; the moments lower that metal by about 8 meV per Sr atom), Pu's fitted energy and O₂'s fitted energy.", "Our list of phases has no other structure of this formula, so none was compared.", "The moments on plutonium are the spins alone, without the orbital moment, which opposes the spin and is usually as large or larger. The real moments on plutonium, and their order, may be quite different, or they may vanish.", "Plutonium has no stable isotope, so this crystal is radioactive.", "Its gap is called direct or indirect in the zone of the magnetic cell, which is twice as large as the crystal's primitive cell and folds its bands.", "The formation energy isn't corrected for spin–orbit coupling.", "In our tests on NpO₂ and PuO₂, the gap in r²SCAN+U was 0.9 to 1.4 eV too narrow (against the measured gaps in McCleskey et al., J. Appl. Phys. 113, 013515, 2013).", "With spin–orbit coupling a gap in r²SCAN+U is usually too narrow, so it needn't be nearer the real one than the gap without.", "r²SCAN+U can choose the wrong magnetic order, or give one to a crystal that really has none."], "caution": "Some of these results are doubtful; see the notes after them.", "structure": {"cell": {"a": 6.376, "b": 3.679, "c": 7.187, "beta": 107.88}, "sites": [["Cs", "1a", 0, 0, 0], ["Cs", "1e", 0.5, 0.5, 0], ["Sr", "1f", 0, 0.5, 0.5], ["Pu", "1g", 0.5, 0, 0.5], ["O", "2m", 0.2646, 0, 0.6655], ["O", "2n", 0.2994, 0.5, 0.329]], "relaxed_in": "r²SCAN+U (U = 1 eV on Pu)", "before_relaxation": {"source": "a calculated one from the Alexandria database", "space_group": "P2/m", "cell": {"a": 6.415, "b": 3.689, "c": 7.242, "beta": 107.98}, "sites": [["Cs", "1a", 0, 0, 0], ["Cs", "1e", 0.5, 0.5, 0], ["Sr", "1f", 0, 0.5, 0.5], ["Pu", "1g", 0.5, 0, 0.5], ["O", "2m", 0.2677, 0, 0.6638], ["O", "2n", 0.2994, 0.5, 0.3292]]}}, "values": {"formation_energy_eV_per_atom": -2.625, "energy_above_hull_meV_per_atom": 0, "band_gap_eV": 2.01, "gap_is_direct": true, "least_direct_gap_eV": 2.01, "density_g_per_cm3": 6.85, "volume_Å3_per_atom": 20.05, "magnetic_order": "antiferromagnetic", "kind_of_order_is_decided_in_this_method": true, "net_moment_μB_per_formula_unit": 0.0, "band_gap_with_spin_orbit_eV": 1.74, "dimensions_of_bonding": 3, "is_polar": false, "nearest_neighbours_Å": {"Pu–O": 2.18, "Sr–O": 2.53, "Cs–O": 3.01}, "neighbours": {"Cs1": "6 O (4 at 3.14 and 2 at 3.33 Å)", "Cs2": "6 O (2 at 3.01 and 4 at 3.03 Å)", "Sr": "6 O (4 at 2.53 and 2 at 2.57 Å) [SrO₆ octahedron, angles 75 to 105°]", "Pu": "6 O (2 at 2.18 and 4 at 2.36 Å) [PuO₆ octahedron, angles 78 to 102°]", "O1": "1 Pu at 2.18 Å, 2 Sr at 2.53 Å and 3 Cs (2 at 3.03 and 1 at 3.33 Å)", "O2": "2 Pu at 2.36 Å, 1 Sr at 2.57 Å and 3 Cs (1 at 3.01 and 2 at 3.14 Å)"}, "shortest_distances_of_other_pairs_Å": {"Cs–Cs": 3.68, "Sr–Sr": 3.68, "Pu–Pu": 3.68, "Sr–Pu": 3.68}, "lowest_mixture_of_other_formulas": [{"formula": "Cs2PuO3", "space_group": "Cmc2_1", "share_of_atoms": 0.75, "formation_energy_eV_per_atom": -2.47, "structure_is_by_analogy": true}, {"formula": "SrO", "space_group": "Fm-3m", "share_of_atoms": 0.25, "formation_energy_eV_per_atom": -3.05, "structure_is_from": "the Materials Project"}], "energy_above_that_mixture_meV_per_atom": -11}, "notes_on_the_results": {"notes": ["Through its 6 O, Sr shares edges with 2 Sr and 4 Pu. Through its 6 O, Pu shares edges with 4 Sr and 2 Pu. That count leaves out Cs.", "Occupations of the f shells' natural orbitals, out of 1 for each spin, with U = 1 eV on Pu: Pu, majority 0.99 × 4, 0.21, 0.14 × 2 and minority 0.13, 0.10 × 2, 0.04 × 2, 0.03, 0.00. These 5f orbitals are found without spin–orbit coupling, which would mix them, so the real states are combinations of them.", "The electrons with a U may settle in several states, and this is the lowest that a search found in this cell."]}, "run_times": {"relaxation_and_ground_state": ["The learned potential PET-OMat, first guess at the structure, which DFT may not use (8 atoms): 8 s on 4 vCPUs (AMD EPYC).", "r²SCAN+U single point, 19 runs (spin-polarised): from 22 s (8 atoms, 60 k-points, light settings) to 52 s (16 atoms, 30 k-points, light settings) on 4 vCPUs (Intel Xeon), summing to 11 min.", "r²SCAN+U single point, 4 runs (spin-polarised): from 23 s (8 atoms, 240 k-points) to 37 s (16 atoms, 120 k-points) on 16 vCPUs (Intel Xeon), summing to 1.8 min.", "r²SCAN+U search for the lowest filling of the orbitals, 2 runs (spin-polarised, light settings): 19 s (16 atoms, 8 k-points) and 34 s (8 atoms, 16 k-points) on 4 vCPUs (Intel Xeon).", "r²SCAN+U relaxation (8 atoms, 60 k-points, spin-polarised, 7 steps): 58 s on 16 vCPUs (Intel Xeon).", "r²SCAN+U single point with band energies, 2 runs (16 atoms, 120 k-points, spin-polarised): 18 s (bands at 38 k-points) and 32 s (bands at 75 k-points) on 16 vCPUs.", "r²SCAN+U single point with band energies (16 atoms, 24 k-points, bands at 9 k-points, spin-polarised): 48 s on 4 vCPUs (Intel Xeon).", "r²SCAN+U+SOC single point with band energies, 2 runs (16 atoms, 24 k-points): 69 s (bands at 9 k-points) and 5.8 min (with a search for the band edges over many further k-points) on 16 vCPUs (Intel Xeon).", "Together these used 3.7 vCPU-hours."]}}